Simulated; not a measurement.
{"formula": "YRh2Ga", "space_group": "R-3m", "property": "relaxed structure and formation energy", "method": {"name": "r²SCAN", "program": "dft", "known_error": "On alloys and other crystals with few anions or none in our tests, it missed measured formation enthalpies by 0.05 eV per atom and volumes by 1.5% on average. Its competing phases and elements may have used any of our builds. Put on one zero, their energies agreed within 0.13 meV per atom in nine of ten, but about one magnetic run in fifty ended in another state."}, "notes": ["A learned potential took the relaxation's first steps, and DFT finished it. No distortion of lower symmetry was looked for, except any that an order of spins or orbitals brings, so the crystal may be unstable against one.", "The hull is built from a list of measured and predicted phases of these elements, in the same method. Most of those were relaxed by a learned potential and then loosely by DFT, which in a few left the potential's cell as it was.", "In our tests the cohesive energies of 22 transition metals missed by 0.4 eV per atom on average, and a compound carries its elements' errors in proportion.", "The states at the Fermi level are averaged over about 0.1 eV.", "A label such as Y1 counts that element's sites, in the structure's order.", "The formation energy is relative to hcp Y (ferromagnetic in r²SCAN, unlike the real metal; the moments lower that metal by about 40 meV per Y atom), fcc Rh and α-Ga."], "values": {"formation_energy_eV_per_atom": -0.894, "energy_above_hull_meV_per_atom": 0, "cohesive_energy_eV_per_atom": 5.35, "band_gap_eV": 0.0, "states_at_fermi_level_per_eV_per_atom": 0.44, "unenhanced_sommerfeld_coefficient_mJ_per_K2_per_mol_of_atoms": 1.03, "density_g_per_cm3": 8.8, "volume_Å3_per_atom": 17.19, "magnetic_order": "none", "dimensions_of_bonding": 3, "is_polar": false, "nearest_neighbours_Å": {"Rh–Ga": 2.5, "Y–Rh": 3.02, "Y–Ga": 3.19}, "neighbours": {"Y1": "6 Ga at 3.19 Å, 2 Y at 3.28 Å and 12 Rh at 3.37 Å", "Y2": "9 Rh (3 at 3.02 and 6 at 3.08 Å), 3 Ga at 3.25 Å and 4 Y (1 at 3.28 and 3 at 3.42 Å)", "Rh": "3 Ga (2 at 2.50 and 1 at 2.55 Å), 4 Rh (2 at 2.73 and 2 at 2.81 Å) and 5 Y (1 at 3.02, 2 at 3.08 and 2 at 3.37 Å)", "Ga1": "6 Rh at 2.55 Å and 6 Y at 3.25 Å [icosahedron]", "Ga2": "6 Rh at 2.50 Å, 3 Y at 3.19 Å and 3 Ga at 3.19 Å"}, "lowest_mixture_of_other_formulas": [{"formula": "Y4Rh9Ga5", "space_group": "R-3m", "share_of_atoms": 0.75, "formation_energy_eV_per_atom": -0.886, "structure_is_by_analogy": true}, {"formula": "Y2Rh3Ga", "space_group": "R-3m", "share_of_atoms": 0.25, "formation_energy_eV_per_atom": -0.904, "structure_is_from": "OQMD"}], "energy_above_that_mixture_meV_per_atom": -3}, "structure": {"cell": {"a": 5.533, "c": 23.34}, "sites": [["Y", "3a", 0, 0, 0], ["Y", "6c", 0, 0, 0.1404], ["Rh", "18h", 0.1643, 0.8357, 0.2509], ["Ga", "3b", 0, 0, 0.5], ["Ga", "6c", 0, 0, 0.3341]], "relaxed_in": "r²SCAN", "before_relaxation": {"source": "a calculated one from the Alexandria database", "space_group": "R-3m", "cell": {"a": 5.574, "c": 23.559}, "sites": [["Y", "3a", 0, 0, 0], ["Y", "6c", 0, 0, 0.14], ["Rh", "18h", 0.1642, 0.8358, 0.2505], ["Ga", "3b", 0, 0, 0.5], ["Ga", "6c", 0, 0, 0.3341]]}}, "notes_on_the_results": {"notes": ["Another structure of this formula, one from the Materials Project in space group Fm-3m, lies 59 meV per atom above the crystal.", "The relaxed crystal is itself among the listed phases, one from Alexandria.", "No lower state came from starting with parallel spins."]}, "run_times": {"relaxation_and_ground_state": ["The learned potential PET-MAD, first guess at the structure, which DFT may not use (12 atoms): 16 s on 4 vCPUs (AMD EPYC).", "r²SCAN single point, 5 runs (12 atoms): from 10 s (196 k-points, light settings) to 20 s (500 k-points) on 4 vCPUs (AMD EPYC), summing to 78 s.", "r²SCAN relaxation (12 atoms, 196 k-points, 4 steps): 8 s on 16 vCPUs (AMD EPYC).", "r²SCAN single point with band energies (12 atoms, 196 k-points, bands at 150 k-points): 11 s on 16 vCPUs (AMD EPYC).", "Together these used 11 vCPU-minutes."]}}